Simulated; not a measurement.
{"material": "amorphous As₂₂Si₁₂Te₅₂.₈Se₁₃.₂", "family": "chalcogenide glasses", "design": {"Ge": 0, "As": 22, "Sb": 0, "Si": 12, "Ga": 0, "chalcogens": {"Te": 80, "Se": 20}}, "nominal_atomic_percent": {"As": 22, "Si": 12, "Te": 52.8, "Se": 13.2}, "method": "A learned potential (a NEP fitted to r²SCAN-D3) cooled 16 melts of about 400 atoms from 1400 K at 0.5 K/ps in LAMMPS. The melts were cooled under 0.1 GPa, which was then released. The densities and neighbours are the potential's, at 300 K, over the 16 that stayed amorphous. The mean coordination counts an atom's neighbours, which lie within 1.18 times the sum of the covalent radii. The neighbours are counted in the same way. The rest are means over small cells, which the potential quenched faster. r²SCAN-D3 in the DFT code relaxed the atoms without spin, in a cell whose volume the potential had set, and HSE06 was run on the result. A gap lies between a cell's highest filled and lowest empty levels at Γ. The gap without tail states leaves about four orbitals per hundred atoms out of each band. The formation energy is from the elements' crystals, with no correction. The quench is many orders of magnitude faster than any real melt's, and the glass has no hydrogen or pores, so a deposited film may be denser or lighter. This composition may crystallise or unmix when it is really melted. In tests r²SCAN-D3 lowered the potential's resting cells by 20 to 75 meV/atom, so the potential's structures are approximate.", "check_against_measurements": {"summary": "This method's density was compared with 44 bulk chalcogenide glasses. It was 5% low on average and 12% low at worst, and a change between any two was off by 4.4% (root mean square). Between like glasses of one series it did no better than keeping the volume of an atom constant. The error follows the composition, for a reason that is unchecked. Ge–As–Se glasses with at most 25% Ge and at least 60% Se were 6 to 10% too light and GeS₂ 12%, while selenides with 33 to 40% Ge were within 2%, glasses with Ga within about 3%, and tellurides 0 to 5% too light. The number density is the same quantity over the known mean mass, so it has the same errors. No deposited film was compared, and nor was any gap, formation energy or coordination number.", "properties": {"density": {"bar": "met", "least_change_taken_as_resolved": "13%"}, "number density": {"bar": "met", "least_change_taken_as_resolved": "13%"}}}, "density_g_per_cm3": {"mean": 4.792, "standard_error": 0.008}, "atoms_per_nm3": {"mean": 29.552, "standard_error": 0.048}, "mean_coordination": {"mean": 2.544, "standard_error": 0.006}, "formation_energy_ev_per_atom": {"mean": 0.017, "standard_error": 0.004}, "r2scan_gap_ev": {"mean": 0.615, "standard_error": 0.091}, "r2scan_gap_without_tail_states_ev": {"mean": 1.228, "standard_error": 0.026}, "hse06_gap_ev": {"mean": 0.912, "standard_error": 0.133}, "hse06_gap_without_tail_states_ev": {"mean": 1.621, "standard_error": 0.027}, "each_glass_density_g_per_cm3": [4.789, 4.792, 4.763, 4.765, 4.779, 4.746, 4.791, 4.842, 4.799, 4.781, 4.803, 4.851, 4.847, 4.768, 4.787, 4.765], "neighbours": {"As": {"As": {"number": 0.845, "distance_angstrom": 2.515}, "Si": {"number": 0.28, "distance_angstrom": 2.406}, "Se": {"number": 0.21, "distance_angstrom": 2.447}, "Te": {"number": 1.7, "distance_angstrom": 2.667}}, "Si": {"As": {"number": 0.513, "distance_angstrom": 2.406}, "Si": {"number": 0.042, "distance_angstrom": 2.366}, "Se": {"number": 1.751, "distance_angstrom": 2.301}, "Te": {"number": 1.694, "distance_angstrom": 2.539}}, "Se": {"As": {"number": 0.349, "distance_angstrom": 2.447}, "Si": {"number": 1.592, "distance_angstrom": 2.301}, "Se": {"number": 0.002, "distance_angstrom": 2.432}, "Te": {"number": 0.058, "distance_angstrom": 2.656}}, "Te": {"As": {"number": 0.708, "distance_angstrom": 2.667}, "Si": {"number": 0.385, "distance_angstrom": 2.539}, "Se": {"number": 0.015, "distance_angstrom": 2.656}, "Te": {"number": 1.037, "distance_angstrom": 2.868}}}, "small_cells": {"asked": 6, "relaxed": 6, "with_hse06": 6, "whose_relaxation_ended_early": 0, "with_crystalline_order": 0}, "run_times": ["a learned potential's quench at 0.5 K/ps in LAMMPS, 4 melts to a run, 4 runs (400 to 401 atoms): 6,552 to 7,493 s each on 4 vCPUs (AMD EPYC).", "a learned potential's quench of 6 small cells in LAMMPS (82 atoms): 287 s on 4 vCPUs (AMD EPYC).", "r²SCAN-D3 relaxation, 6 runs (81 to 83 atoms): 118 to 600 s each on 16 vCPUs (AMD EPYC).", "r²SCAN-D3 single point, 6 runs (81 to 83 atoms): 11 to 21 s each on 16 vCPUs (AMD EPYC).", "HSE06 single point, 6 runs (81 to 83 atoms): 30 to 81 s each on 16 vCPUs (AMD EPYC)."]}